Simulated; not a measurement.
{"formula": "CsBa2SnS4Cl", "space_group": "P2_1/c", "property": "an insulator's band gap by Slater's half-occupation idea, a semilocal stand-in for GW", "method": {"name": "the DFT-1/2 method, starting from the crystal as relaxed in r²SCAN+rVV10", "program": "VASP 6.6.1; Quantum ESPRESSO 7.5 for the free atoms' tabulated potentials", "run_in": "PBEsol-1/2", "in_general": "Ferreira, Marques and Teles's method (2008) adds to PBEsol the change in an atom's potential on losing half an electron, cut off to give the widest gap. It is self-consistent, without spin–orbit coupling. Against Tran and Blaha's measured gaps (2017), ours average 0.3 eV too wide for 32 semiconductors (at worst 1.0), and too narrow for five wide-gap oxides (0.5), seven wide-gap halides (1.0), and copper(I) oxide and halides (0.9). Quantum ESPRESSO's atomic code gives that change in the potential, and VASP the levels. Our own scripts trim the change, add it to the PAW data, choose the shells and radii, and find the band edges.", "caveats": ["Its base functional and its rule for d shells were kept here partly because the alternatives overshot measured gaps further, and this crystal may have been among those compared."]}, "values": {"band_gap_in_PBEsol-1/2_in_eV": 3.43, "excess_of_the_least_direct_gap_over_the_band_gap_in_PBEsol-1/2_in_eV": 0}, "structure": {"cell": {"a": 9.986, "b": 8.824, "c": 12.534, "beta": 90.74}, "sites": [["Cs", "4e", 0.0214, 0.0844, 0.328], ["Ba", "4e", 0.2473, 0.6032, 0.4769], ["Ba", "4e", 0.4798, 0.0936, 0.3219], ["Sn", "4e", 0.2576, 0.1883, 0.5995], ["S", "4e", 0.06, 0.1746, 0.0582], ["S", "4e", 0.2809, 0.1279, 0.7852], ["S", "4e", 0.2828, 0.5387, 0.9991], ["S", "4e", 0.4466, 0.1585, 0.0619], ["Cl", "4e", 0.2832, 0.6713, 0.7262]], "relaxed_in": "r²SCAN+rVV10", "starting_structure": "a measured one from the Crystallography Open Database"}, "notes_on_the_results": {"notes": ["Band gap in PBEsol-1/2, by VASP, on the structure that r²SCAN+rVV10 gave: 3.43 eV, direct, at a point near k = (0, 0.42, 0). Here k is in the reciprocal axes of the conventional cell.", "In plain PBEsol, the valence top's projection on the atoms' orbitals is 88% S p. Cl 3p held at least a quarter of the top at a later stage, once another shell had been corrected. Half an electron was taken from each of S 3p and Cl 3p.", "The radii were scanned on a coarser k-mesh, where plain PBEsol gives a gap of 2.60 eV. Each shell was scanned with the other kept shells corrected. With S 3p's potential cut off at 1.62, 1.89 and 2.22 Å, the gap is 3.29, 3.43 and 3.29 eV, against 2.64 without it, so 1.89 Å was taken. With Cl 3p's potential cut off at 1.47, 1.72 and 2.02 Å, the gap is 3.43, 3.43 and 3.43 eV, against 3.18 without it, so 1.72 Å was taken.", "With the correction, the projection is 95% S p at the valence top, and 45% Sn s and 37% S p at the conduction bottom.", "Band gap in r²SCAN+rVV10 itself, by our DFT code in the ground state: 3.14 eV, indirect, from Γ to a point near k = (0.01, 0.44, 0.07)."]}, "run_times": {"this_calculation": ["VASP, PBEsol-1/2 ground state and band-edge search, with the coarser runs that choose the correction (36 atoms, 12 k-points): 1.9 h on 16 vCPUs (Intel Xeon)."]}}